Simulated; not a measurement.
{"formula": "VIr", "space_group": "Cmmm", "property": "surface energy and work function", "of": {"face": "(0 1 0)", "termination": "half a plane of V, with Ir at 1.46 Å beneath it as cut"}, "method": {"name": "r²SCAN on a slab", "program": "dft", "known_error": "In our r²SCAN tests on four faces of Fe and Ni, work functions were 0.25 to 1.0 eV too low, and Fe's mean surface energy matched measurement; other magnets' are untested."}, "notes": ["The slab was started in the crystal's magnetic order, and no other was tried at the face.", "The surface stress is rough: in our test on one face of a metal, it went from 0.8 to 1.9 N/m with the mesh and the thickness.", "The cut leaves half of one plane on each side, and a face that ends in a whole plane can have very different values.", "The cut breaks 49.5 V–Ir (2.64 to 2.65 Å), 6.2 Ir–Ir (2.92 Å) and 6.2 V–V (2.34 Å) bonds per nm², for the two new faces together.", "The slab is bare and stoichiometric. A learned potential (PET-OMat) chose its cut and starting positions, from which r²SCAN relaxed it. A reconstruction may have been missed, and no other thickness was tried.", "The values leave out spin–orbit coupling."], "caution": "The crystal's structure or ground state is in some doubt; see the notes after the results.", "structure": {"cell": {"a": 5.745, "b": 6.731, "c": 2.811}, "sites": [["V", "4g", 0.2034, 0, 0], ["Ir", "4j", 0, 0.2832, 0.5]], "relaxed_in": "r²SCAN", "starting_structure": "a measured one from the Crystallography Open Database", "slab": {"atoms": 16, "thickness_A": 13.5, "surface_cell": {"a": 2.81, "b": 5.74, "gamma": 90.0}}}, "values": {"surface_energy_J_per_m2": 3.3, "work_function_eV": 4.03, "tensile_surface_stress_averaged_over_directions_N_per_m": 1.5, "outer_atoms_move_out_from_slab_middle_A": {"V": -0.19}}, "ground_state": {"method": "r²SCAN", "program": "dft", "energy_above_hull_meV_per_atom": 0, "magnetic_order": "antiferromagnetic", "kind_of_order_is_decided_in_this_method": false}, "notes_on_the_results": {"notes": ["Another cut of this face gives 3.25 J/m², as the mean of its two sides.", "The remaining notes are on the crystal's structure and ground state.", "The magnetic order is undecided, since the lowest states are too close to rank with confidence. DFT often gives a metal weak moments that the real one lacks, so this one's may not be real."]}, "run_times": {"this_property": ["The learned potential PET-OMat, first guess at the structure, which DFT may not use (4 atoms): 9 s on 4 vCPUs (Intel Xeon).", "The learned potential PET-OMat, screening and relaxations of candidate slabs, 3 runs (at most 96 atoms): from 24 s (1 face) to 2.1 min (12 faces) on 16 vCPUs (AMD EPYC), summing to 3.4 min.", "r²SCAN relaxation in a fixed cell, 6 runs (spin-polarised, cell with vacuum): from 1.7 min (12 atoms, 117 k-points, 4 steps) to 9.3 min (32 atoms, 39 k-points, 5 steps) on 16 vCPUs (AMD EPYC), summing to 31 min.", "r²SCAN single point, 10 runs (spin-polarised): from 49 s (4 atoms, 4,000 k-points) to 27 min (32 atoms, 100 k-points, cell with vacuum) on 16 vCPUs, summing to 52 min.", "r²SCAN relaxation in a fixed cell, with its SCF unconverged (12 atoms, 117 k-points, spin-polarised, cell with vacuum): 3.8 min on 16 vCPUs (AMD EPYC).", "Together these used 24 vCPU-hours.", "These runs were for 6 cuts of its faces together."]}}